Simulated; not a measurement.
{"formula": "NiTiO3", "space_group": "R-3", "property": "the gap and the moments in a hybrid functional", "method": {"name": "a hybrid functional, starting from the crystal as relaxed in r²SCAN+U (U = 2.4 eV on Ni and 1.4 eV on Ti)", "program": "dft", "settings": {"hybrid": "r2SCAN0"}, "run_in": "r²SCAN0", "as_run": ["The DFT code calculated the crystal as relaxed in r²SCAN+U, with no atom moved and in its magnetic order, in r²SCAN0, which has 25% exact exchange at every range, with the rest of exchange and correlation from r²SCAN."], "in_general": "Bands and any moments are made self-consistent in the hybrid from the ground state's magnetic order, with atoms held and without spin–orbit coupling. The less a crystal screens, the more exact exchange it needs. In our tests against 125 nonmagnetic solids' measured gaps, HSE06 was mostly nearer where PBE0 gave under 5 eV, which averaged 0.5 too wide. PBE0 was nearer above. Beyond 6.5 eV both fell short. The DFT code gives the levels and the moments, and our own scripts find the band edges among them."}, "notes": ["The DFT code calculated the crystal as relaxed in r²SCAN+U, with no atom moved and in its magnetic order, in r²SCAN0, which has 25% exact exchange at every range, with the rest of exchange and correlation from r²SCAN."], "structure": {"cell": {"a": 5.042, "c": 13.797}, "sites": [["Ni", "6c", 0, 0, 0.1496], ["Ti", "6c", 0, 0, 0.356], ["O", "18f", 0.0157, 0.7015, 0.2533]], "relaxed_in": "r²SCAN+U (U = 2.4 eV on Ni and 1.4 eV on Ti)", "starting_structure": "a measured one from the Crystallography Open Database"}, "values": {"band_gap_by_r²SCAN0_in_eV": 5.55}, "notes_on_the_results": {"notes": ["Band gap (r²SCAN0): 5.55 eV, indirect. The least direct gap is 5.58 eV. That is in the zone of the magnetic cell, which is twice as large as the crystal's primitive cell and folds its bands. r²SCAN+U's own gap is 3.27 eV, and direct.", "Moments in r²SCAN0: Ni 1.75 (1.69 before) μB, with a net moment of 0.00 μB per formula unit."]}, "run_times": {"this_calculation": ["r²SCAN0 single point with band energies (20 atoms, 32 k-points, bands at 3 k-points, spin-polarised): 88 s on 16 vCPUs (Intel Xeon)."]}}